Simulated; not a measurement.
{"formula": "LaScSb2", "space_group": "R-3m", "property": "electric field gradients and quadrupole couplings", "method": {"name": "r²SCAN+rVV10", "program": "dft", "known_error": "In our tests on 74 crystals, 83 quadrupole couplings of various elements lay typically 10% from the measured ones, and within 25% four times in five, though small ones can be far off."}, "notes": ["The gradients are for atoms at rest. Vzz is the tensor's principal value of largest size. A coupling is the size of eQVzz/h, for the isotope's tabulated quadrupole moment Q (Stone, IAEA, INDC(NDS)-0833, 2021).", "Spin–orbit coupling is left out, which can move the gradients at and beside Sb. In our tests it moved some heavy elements' by next to nothing, and Bi's in Bi₂Se₃ by over half."], "caution": "Some of these results are doubtful; see the notes after them.", "values": {"sites": {"La": {"Vzz_1e21_V_per_m2": 1.38, "asymmetry": 0.0, "isotope": "139La", "quadrupole_coupling_size_MHz": 6.88, "highest_NQR_line_MHz": 1.47}, "Sc": {"Vzz_1e21_V_per_m2": -0.08, "asymmetry": 0.0, "isotope": "45Sc", "quadrupole_coupling_size_MHz": 0.432, "highest_NQR_line_MHz": 0.093}, "Sb": {"Vzz_1e21_V_per_m2": 0.81, "asymmetry": 0.0, "Vzz_axis": "along c", "isotope": "121Sb", "quadrupole_coupling_size_MHz": 10.7, "highest_NQR_line_MHz": 3.21}}}, "structure": {"cell": {"a": 4.396, "c": 21.336}, "sites": [["La", "3a", 0, 0, 0], ["Sc", "3b", 0, 0, 0.5], ["Sb", "6c", 0, 0, 0.2405]], "relaxed_in": "r²SCAN+rVV10", "starting_structure": "a calculated one from the Alexandria database"}, "ground_state": {"method": "r²SCAN+rVV10", "program": "dft", "energy_above_hull_meV_per_atom": 30, "magnetic_order": "none"}, "notes_on_the_results": {"notes": ["By Löwdin's projections, Sb's p orbital along the axis of Vzz holds 1.31 electrons, and the two across it 1.33 each on average. These counts move charge from anions to cations, so they compare only between sites with like neighbours, and to about 0.03 electron. In our tests an imbalance of under 0.2 electron followed the gradient poorly.", "At La and Sc, a coarser mesh of k-points may change the gradient by up to a quarter, or by 0.04 × 10²¹ V/m² where it is small."]}, "run_times": {"this_property": ["r²SCAN+rVV10 single point with electric field gradients, 2 runs (4 atoms): 11 s (4,000 k-points) and 20 s (8,788 k-points) on 16 vCPUs (AMD EPYC).", "r²SCAN+rVV10 single point (4 atoms, 2,048 k-points): 22 s on 4 vCPUs (AMD EPYC).", "Together these used 9.7 vCPU-minutes."]}}